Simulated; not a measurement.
{"formula": "LaMg3Ga2", "space_group": "Immm", "property": "orbital make-up of the electronic states", "method": {"name": "r²SCAN, with Löwdin's projections of the states", "program": "our DFT code", "known_error": "In our tests on 61 crystals, our DFT code and VASP agreed within 0.05 eV on a centre and 1 point on a share nine times in ten, but another choice of orbitals often changes a share by 10 to 60% of itself, and typically moves a centre by 0.1 eV, or by 0.3 for an early metal's d and 0.7 for a metal's p."}, "notes": ["Our DFT code projects the states on free atoms' orbitals, made orthogonal by Löwdin's method, and our own script averages over energy, so counts and shares are approximate.", "A shell's centre is the mean energy of the middle 80% of its filled states, over all its element's atoms, and its marks are the means around their 10% and 90% points. Its count includes its share of the bonds, so a formally empty shell has one too.", "Energies are from the Fermi level, and states are counted down to −12 eV, or −17 for La 5d, Ga 4s and Ga 4p. A shell may have gaps between its marks, so its centre is a mean and needn't be a level. Weight in a distant band can pull a mark far out, and the centre too.", "Densities of states are of both spins, and are converged to about 5%, except beside narrow peaks and in dips. Those at the Fermi level are averaged over about 0.1 eV, so beside a steep edge they take in its tail.", "The rest of the states lies in shells that aren't named, such as most elements' outer s, or in no orbital, as between the atoms. Most metals' empty p shells aren't projected on, so their neighbours' counts and shares take in part of that weight.", "The d shell of La is wide enough to take in part of the neighbours' states, so its weight in the filled states and at the Fermi level can be too high.", "The f shell of La is empty in the free atom, so its count is mixed in from other states, and its weight in the filled states and at the Fermi level depends much on the projection."], "structure": {"cell": {"a": 4.554, "b": 8.458, "c": 14.466}, "sites": [["La", "4i", 0, 0, 0.1337], ["Mg", "4g", 0, 0.332, 0], ["Mg", "8l", 0, 0.1885, 0.3382], ["Ga", "4h", 0, 0.3523, 0.5], ["Ga", "4j", 0.5, 0, 0.3045]], "relaxed_in": "r²SCAN", "starting_structure": "a calculated one from the Alexandria database"}, "values": {"filled_shells": {"La 5d": {"electrons_per_atom": 2.5, "centre_eV": -2.04, "lower_mark_eV": -5.8, "upper_mark_eV": -0.5}, "La 4f": {"electrons_per_atom": 0.1, "centre_eV": -1.33, "lower_mark_eV": -3.7, "upper_mark_eV": -0.3}, "Ga 4s": {"electrons_per_atom": 1.4, "centre_eV": -6.45, "lower_mark_eV": -7.8, "upper_mark_eV": -3.0}, "Ga 4p": {"electrons_per_atom": 3.2, "centre_eV": -2.07, "lower_mark_eV": -4.3, "upper_mark_eV": -0.7}}, "states_at_the_fermi_level_per_eV_per_atom": 0.2, "mean_states_per_eV_per_atom_in_ranges_from_the_fermi_level": {"−1.5 to 0 eV": 0.5, "−0.3 to 0 eV": 0.18, "0 to 0.3 eV": 0.3, "0 to 1.5 eV": 0.51}, "shares_at_the_fermi_level_percent": {"Ga 4p": 38, "La 5d": 36, "La 4f": 4, "Ga 4s": 3, "the rest": 19}, "states_at_the_fermi_level_per_eV_per_atom_of_its_element": {"La 5d": 0.44, "La 4f": 0.051, "Ga 4s": 0.017, "Ga 4p": 0.23}}, "ground_state": {"method": "r²SCAN", "program": "our DFT code", "energy_above_hull_meV_per_atom": 72, "magnetic_order": "none"}, "notes_on_the_results": {"notes": ["Within 1.5 eV of the Fermi level the density of states, per eV and atom and averaged over about 0.1 eV, is highest (0.85) at the upper end of that range. Within 1.5 eV of the Fermi level it is lowest (0.17) at −0.15 eV.", "The remaining notes are on the crystal's structure and ground state.", "Another structure of this formula, one from Alexandria in space group C2/m, lies 47 meV per atom below the crystal."]}, "run_times": {"this_property": ["Our DFT code, r²SCAN single point with density of states (12 atoms, 8×8×8 k-mesh, 15×15×15 k-mesh for the density of states): 96 s on 16 vCPUs (Intel Xeon)."]}}